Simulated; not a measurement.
{"formula": "Mg2Zn5Ga3", "space_group": "Ibam", "property": "plasma frequency and Fermi velocity", "method": {"name": "r²SCAN", "program": "The DFT code and BoltzTraP2 26.3.1", "known_error": "In our tests on 28 metals, its plasma frequencies missed the measured ones by 13% in the median and were mostly too high, most of all in the magnets Fe and FeSn, at 1.7 and 2.6 times the measured."}, "notes": ["BoltzTraP2 interpolated the bands from 16564 irreducible k-points. The sums over the Fermi surface are at 300 K, without spin–orbit coupling. The plasma frequency is Drude's, unscreened. All electrons are taken to have one mean free path λ, which isn't calculated. Correlations that make electrons heavier are left out."], "values": {"plasma_frequency_eV": 6.61, "rms_fermi_velocity_1e5_m_per_s": 10.9, "resistivity_times_mean_free_path_1e-16_ohm_m2": 12.9, "lowest_plasma_frequency_eV": 4.57, "highest_plasma_frequency_eV": 7.67, "resistivity_times_mean_free_path_along_best_axis_1e-16_ohm_m2": 9.87, "resistivity_times_mean_free_path_along_worst_axis_1e-16_ohm_m2": 23.6}, "structure": {"cell": {"a": 10.845, "b": 11.62, "c": 5.44}, "sites": [["Mg", "8j", 0.1258, 0.2434, 0], ["Zn", "4a", 0, 0, 0.25], ["Zn", "8f", 0.2512, 0, 0.25], ["Zn", "8j", 0.1241, 0.6465, 0], ["Ga", "4b", 0.5, 0, 0.25], ["Ga", "8j", 0.1272, 0.8544, 0]], "relaxed_in": "r²SCAN", "starting_structure": "a calculated one from the Alexandria database"}, "ground_state": {"method": "r²SCAN", "program": "dft", "energy_above_hull_meV_per_atom": 60, "magnetic_order": "none"}, "notes_on_the_results": {"notes": ["The plasma frequency is 7.67 eV along c, 7.17 along a and 4.57 along b, with a root mean square of 6.61. On their own k-mesh, these sums have 0.24 states per eV and atom at the Fermi level.", "The resistivity times λ is 9.87 × 10⁻¹⁶ Ω m² along c, 11.2 along a and 23.6 along b, with a harmonic mean of 12.9."]}, "run_times": {"this_property": ["r²SCAN single point with band energies, 26 runs (20 atoms, 144 k-points): from 18 s (bands at 54 k-points) to 5.2 min (bands at 1,657 k-points) on 16 vCPUs, summing to 73 min.", "BoltzTraP2, band interpolation and Boltzmann transport, 5 runs (20 atoms, 9 bands): from 8 s (54 irreducible k-points) to 28 s (1,976 irreducible k-points) on 4 vCPUs (AMD EPYC), summing to 81 s.", "BoltzTraP2, band interpolation and Boltzmann transport, 2 runs (20 atoms, 9 bands): 1.9 min (6,141 irreducible k-points) and 14 min (16,564 irreducible k-points) on 32 vCPUs (AMD EPYC).", "Together these used 28 vCPU-hours."]}}